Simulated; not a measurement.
{"formula": "WRu5Ga4", "space_group": "P4/mmm", "property": "orbital make-up of the electronic states", "method": {"name": "r²SCAN, with Löwdin's projections of the states", "program": "our DFT code", "known_error": "In our tests on 61 crystals, our DFT code and VASP agreed within 0.05 eV on a centre and 1 point on a share nine times in ten, but another choice of orbitals often changes a share by 10 to 60% of itself, and typically moves a centre by 0.1 eV, or by 0.3 for an early metal's d and 0.7 for a metal's p."}, "notes": ["Our DFT code projects the states on free atoms' orbitals, made orthogonal by Löwdin's method, and our own script averages over energy, so counts and shares are approximate.", "A shell's centre is the mean energy of the middle 80% of its filled states, over all its element's atoms, and its marks are the means around their 10% and 90% points. Its count includes its share of the bonds, so a formally empty shell has one too.", "Energies are from the Fermi level, and states are counted down to −12 eV, or −17 for W 5d, Ga 4s and Ga 4p. A shell may have gaps between its marks, so its centre is a mean and needn't be a level. Weight in a distant band can pull a mark far out, and the centre too.", "Densities of states are of both spins, and are converged to about 5%, except beside narrow peaks and in dips. Those at the Fermi level are averaged over about 0.1 eV, so beside a steep edge they take in its tail.", "The rest of the states lies in shells that aren't named, such as most elements' outer s, or in no orbital, as between the atoms. Most metals' empty p shells aren't projected on, so their neighbours' counts and shares take in part of that weight.", "These states are calculated without spin–orbit coupling, which would split W 5d."], "structure": {"cell": {"a": 3.017, "c": 15.121}, "sites": [["W", "1a", 0, 0, 0], ["Ru", "1d", 0.5, 0.5, 0.5], ["Ru", "2h", 0.5, 0.5, 0.1034], ["Ru", "2h", 0.5, 0.5, 0.3009], ["Ga", "2g", 0, 0, 0.208], ["Ga", "2g", 0, 0, 0.4019]], "relaxed_in": "r²SCAN", "starting_structure": "a calculated one from the Alexandria database"}, "values": {"filled_shells": {"W 5d": {"electrons_per_atom": 4.6, "centre_eV": -3.78, "lower_mark_eV": -5.8, "upper_mark_eV": -0.8}, "Ru 4d": {"electrons_per_atom": 7.4, "centre_eV": -2.49, "lower_mark_eV": -5.4, "upper_mark_eV": -0.5}, "Ga 4s": {"electrons_per_atom": 0.9, "centre_eV": -7.6, "lower_mark_eV": -9.7, "upper_mark_eV": -4.6}, "Ga 4p": {"electrons_per_atom": 2.0, "centre_eV": -4.09, "lower_mark_eV": -8.1, "upper_mark_eV": -1.3}}, "states_at_the_fermi_level_per_eV_per_atom": 0.77, "mean_states_per_eV_per_atom_in_ranges_from_the_fermi_level": {"−1.5 to 0 eV": 0.93, "−0.3 to 0 eV": 0.78, "0 to 0.3 eV": 0.56, "0 to 1.5 eV": 0.43}, "shares_at_the_fermi_level_percent": {"Ru 4d": 74, "W 5d": 17, "Ga 4p": 6, "Ga 4s": 1, "the rest": 3}, "states_at_the_fermi_level_per_eV_per_atom_of_its_element": {"W 5d": 1.29, "Ru 4d": 1.13, "Ga 4s": 0.011, "Ga 4p": 0.11}}, "ground_state": {"method": "r²SCAN", "program": "our DFT code", "energy_above_hull_meV_per_atom": 48, "magnetic_order": "none"}, "notes_on_the_results": {"notes": ["Within 1.5 eV of the Fermi level the density of states, per eV and atom and averaged over about 0.1 eV, is highest (1.12) at −1.40 eV. Within 1.5 eV of the Fermi level it is lowest (0.32) at +0.75 eV."]}, "run_times": {"this_property": ["Our DFT code, r²SCAN single point with density of states (10 atoms, 432 k-points, 2,420-point k-mesh for the density of states): 20 s on 16 vCPUs (AMD EPYC)."]}}